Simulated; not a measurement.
{"formula": "LaGaV2O8", "space_group": "P-3m1", "property": "refractive index and optical absorption", "method": {"name": "r²SCAN by independent particles, moved to HSE06's gap, without excitons, local fields, phonons or spin–orbit coupling", "program": "dft", "known_error": "In our tests on 54 crystals with direct gaps over 1.2 eV, it missed the refractive index measured below the gap by 3% on average, while Abbe numbers were about a quarter too high, and absorption near the edge was often only half the measured."}, "notes": ["r²SCAN misplaces the f levels of La, so the transitions from or to them are unreliable.", "The onsets share the error of HSE06's gap. In our tests on 35 oxides of early transition metals to which it gave over 4 eV, HSE06's gap was always wider than the measured one, mostly an edge of absorption, by 1.0 eV on average.", "The remaining notes are on the crystal's structure and ground state.", "In our tests on thirteen oxides of pentavalent V, the gap in r²SCAN was from 13% narrower than the measured one to 30% wider, and more often wider."], "structure": {"cell": {"a": 5.452, "c": 6.572}, "sites": [["La", "1a", 0, 0, 0], ["Ga", "1b", 0, 0, 0.5], ["V", "2d", "1/3", "2/3", 0.2375], ["O", "2d", "1/3", "2/3", 0.9859], ["O", "6i", 0.1583, 0.8417, 0.3096]], "relaxed_in": "r²SCAN", "starting_structure": "a calculated one from the Alexandria database"}, "values": {"refractive_index_at_long_wavelengths": 1.98, "electronic_permittivity": 3.93, "refractive_index_at_589_nm": 2.03, "refractive_index_at_589_nm_by_polarisation": {"across c": 2.02, "along c": 2.05}, "birefringence_at_long_wavelengths": 0.03, "birefringence_at_589_nm": 0.026, "abbe_number": 29, "onset_of_direct_absorption_at_1_per_μm_eV": 5.14, "onset_above_band_gap_eV": 0.25, "onset_of_direct_absorption_at_10_per_μm_eV": 5.22, "direct_absorption_at_589_nm_per_μm": 0, "efficiency_of_an_ideal_solar_cell_0.5_μm_thick_by_direct_absorption_percent": 0.0}, "ground_state": {"method": "r²SCAN", "program": "dft", "energy_above_hull_meV_per_atom": 52, "magnetic_order": "none"}, "notes_on_the_results": {"notes": ["Every transition is moved up by 1.23 eV, which makes the least direct gap 5.10 eV, as in HSE06. The band gap in HSE06 is 4.88 eV, and without phonons nothing is absorbed between the two.", "The transition across r²SCAN's least direct gap, at Γ, is forbidden or nearly so: its Kane energy 2|p|²/m is under 0.01 eV. The first transition at that point whose mean Kane energy is 1 eV or more lies 0.30 eV higher.", "Some polarisation reaches 1 per μm at 5.13 eV, and at 5.42 eV all of them do, a spread of 0.29 eV. By axis, it is first reached at 5.13 eV across c and 5.42 eV along c.", "Up to 12 eV, the mean ε₂, smoothed by 0.1 eV, has peaks of 4.9 at 5.7 eV, 6.5 at 7.9 eV and 3.6 at 10.6 eV."]}, "run_times": {"this_property": ["HSE06 single point with band energies (12 atoms, 36 k-points, bands at 3 k-points): 16 s on 16 vCPUs (AMD EPYC).", "r²SCAN single point with independent-particle optics, 2 runs (12 atoms, 5×5×5 k-mesh): 11 s (1 k-point for the optics, 44 empty bands) and 5.1 min (59 empty bands, k·p interpolation between the k-points) on 4 vCPUs (AMD EPYC).", "Together these used 25 vCPU-minutes."]}}